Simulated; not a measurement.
{"formula": "Pb2O3", "space_group": "P2_1/c", "property": "Seebeck coefficient against doping and temperature", "of": {"carriers": "holes"}, "method": {"name": "Boltzmann equation at a constant relaxation time, on r²SCAN's bands with spin–orbit coupling", "program": "The DFT code and BoltzTraP2 26.3.1"}, "notes": ["BoltzTraP2 interpolated the bands from 272 k-points that symmetry leaves distinct, and misses further points near the edges by about 2 meV.", "Each mass is that of one parabolic band with as many holes and the same conductivity or Seebeck coefficient. Those are of the holes alone, and count the undoped crystal's own among them.", "The values without an axis are for grains of all orientations side by side. In so low a symmetry the axes are the conductivity's principal ones, which are found anew at each doping and temperature.", "While one sign of carrier conducts, the coefficient depends on how the relaxation time changes with energy, and not on its length. The second set of values has scattering in proportion to the density of states, which in doped crystals missed measurements by more, nearly always falling short, and sometimes had the wrong sign.", "Doping only moves the Fermi level in the static crystal's bands, which is crude at 10²¹ per cm³. Phonon drag and polarons are left out, and whether the crystal can be so doped or so heated isn't calculated.", "The remaining notes are on the crystal's structure and ground state.", "The gap in r²SCAN is typically 20 to 30% too narrow, by our tests."], "caution": "Some of these results are doubtful; see the notes after them.", "values": {"net_doping_per_cm3": [1e+18, 1e+19, 1e+20, 1e+21], "seebeck_coefficient_microvolt_per_K": {"300 K": [662, 464, 268, 94], "600 K": [740, 542, 344, 155], "900 K": [733, 585, 388, 193]}, "seebeck_coefficient_with_scattering_by_density_of_states_microvolt_per_K": {"300 K": [618, 420, 226, 48], "600 K": [690, 492, 295, 104], "900 K": [618, 540, 343, 151]}, "seebeck_coefficient_by_axis_microvolt_per_K": {"best conducting": {"300 K": [648, 450, 254, 84], "600 K": [730, 532, 335, 153], "900 K": [754, 582, 385, 194]}, "second": {"300 K": [687, 489, 291, 99], "600 K": [750, 551, 353, 154], "900 K": [710, 586, 388, 192]}, "third": {"300 K": [662, 464, 270, 103], "600 K": [745, 547, 349, 160], "900 K": [729, 588, 390, 195]}}, "conductivity_over_relaxation_time_1e18_per_ohm_m_s": {"300 K": [0.013, 0.13, 1.3, 11], "600 K": [0.0099, 0.099, 0.98, 8.5], "900 K": [0.0077, 0.075, 0.74, 6.6]}, "conductivity_over_relaxation_time_by_axis_1e18_per_ohm_m_s": {"best conducting": {"300 K": [0.019, 0.19, 1.8, 14], "600 K": [0.013, 0.13, 1.3, 11], "900 K": [0.0096, 0.094, 0.92, 8.2]}, "second": {"300 K": [0.01, 0.1, 1.0, 10], "600 K": [0.009, 0.09, 0.89, 7.9], "900 K": [0.0073, 0.069, 0.68, 6.1]}, "third": {"300 K": [0.01, 0.1, 0.99, 8.9], "600 K": [0.008, 0.079, 0.78, 7.0], "900 K": [0.0064, 0.061, 0.6, 5.5]}}, "undoped_seebeck_coefficient_microvolt_per_K": {"900 K": -392}, "undoped_seebeck_coefficient_with_scattering_by_density_of_states_microvolt_per_K": {"900 K": -665}, "undoped_seebeck_coefficient_by_axis_microvolt_per_K": {"best conducting": {"900 K": -559}, "second": {"900 K": -459}, "third": {"900 K": 190}}, "undoped_conductivity_over_relaxation_time_1e18_per_ohm_m_s": {"900 K": 0.0028}, "undoped_conductivity_over_relaxation_time_by_axis_1e18_per_ohm_m_s": {"best conducting": {"900 K": 0.0043}, "second": {"900 K": 0.0025}, "third": {"900 K": 0.0015}}, "undoped_carriers_of_each_sign_per_cm3": {"900 K": 1e+17}, "fermi_level_below_the_valence_band_top_eV": {"300 K": [-0.14, -0.08, -0.02, 0.08], "600 K": [-0.34, -0.22, -0.1, 0.04], "900 K": [-0.56, -0.38, -0.2, 0.0]}, "conductivity_mass_in_electron_masses": {"300 K": [2.2, 2.2, 2.2, 2.5], "600 K": [2.8, 2.8, 2.9, 3.3], "900 K": [3.8, 3.8, 3.8, 4.3]}, "seebeck_mass_in_electron_masses": {"300 K": [3.7, 3.7, 3.6, 3.3], "600 K": [3.4, 3.4, 3.4, 3.2], "900 K": [3.2, 3.2, 3.1, 3.0]}, "highest_power_factor_over_relaxation_time_1e10_W_per_m_K2_s": {"300 K": 12, "600 K": 21, "900 K": 25}, "doping_at_that_power_factor_per_cm3": {"300 K": 4e+20, "600 K": 7e+20, "900 K": 1e+21}, "seebeck_coefficient_at_that_power_factor_microvolt_per_K": {"300 K": 160, "600 K": 179, "900 K": 193}, "gap_of_these_bands_eV": 1.39}, "structure": {"cell": {"a": 7.601, "b": 5.673, "c": 7.879, "beta": 113.02}, "sites": [["Pb", "4e", 0.0871, 0.2457, 0.1165], ["Pb", "4e", 0.3876, 0.7423, 0.8499], ["O", "4e", 0.0629, 0.0697, 0.3584], ["O", "4e", 0.1907, 0.5899, 0.551], ["O", "4e", 0.3677, 0.1272, 0.7621]], "relaxed_in": "r²SCAN", "starting_structure": "a calculated one from the Materials Project"}, "ground_state": {"method": "r²SCAN", "program": "dft", "energy_above_hull_meV_per_atom": 9, "magnetic_order": "none"}, "notes_on_the_results": {"notes": ["The undoped crystal's own electrons and holes change the coefficient by 10 μV/K or more up to 10¹⁸ per cm³ at 900 K, and the second set's often at heavier doping and lower temperature too. Those values hang on the gap, and on giving electrons and holes the same relaxation time. r²SCAN usually makes a gap too narrow. HSE06 gives these bands a gap of 1.97 eV.", "The bands have a gap of 1.39 eV, against a gap of 1.41 eV without spin–orbit coupling.", "Within 0.3 eV of their top, the valence bands have maxima at a point near k = (0, 0.19, 0) (2 valleys), at the zone-boundary point k = (0.5, 0, 0) (one valley, 0.12 eV lower), at Γ (one valley, 0.17 eV lower) and at Γ (one valley, 0.24 eV lower). Here k is in the reciprocal axes of the conventional cell. Valleys with a barrier of under 15 meV between them count as one.", "The undoped values hang on the gap, and the coefficient above all on the assumption that electrons and holes have the same relaxation time. At 300 and 600 K the gap is too wide for the sums to give them.", "The highest power factor is sought among the dopings of 10¹⁷ to 10²¹ per cm³ that give the coefficient the carriers' own sign, and leave the Fermi level within 0.5 eV of the gap. At 900 K it is still rising at one of those limits.", "The remaining notes are on the crystal's structure and ground state.", "Learned potentials relaxed some other structures of this formula and put them higher, and DFT didn't calculate them, so one may still be lower."], "on_the_method": {"known_error": "In our only tests with gaps over 1 eV in r²SCAN, on three oxides and TiCoSb, whose gaps reach 2.2 eV, it fell short of all 14 measured coefficients, typically by a third."}}, "run_times": {"this_property": ["r²SCAN+SOC single point with band energies, 4 runs (20 atoms, 36 k-points): from 29 s (bands at 40 k-points) to 53 s (bands at 112 k-points) on 16 vCPUs (AMD EPYC), summing to 2.7 min.", "BoltzTraP2, band interpolation and Boltzmann transport (20 atoms, 8 bands, 272 irreducible k-points): 6 s on 4 vCPUs (AMD EPYC).", "BoltzTraP2, band interpolation and search for valleys (20 atoms, 8 bands, 272 irreducible k-points): 4 s on 4 vCPUs (AMD EPYC).", "Together these used 44 vCPU-minutes."]}}